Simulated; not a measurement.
{"formula": "PbAsF5", "space_group": "P1", "property": "effective masses", "method": {"name": "r²SCAN without spin–orbit coupling or phonons, as the bare bands' conductivity masses, averaged over each edge's carriers at 300 K", "program": "The DFT code and BoltzTraP2 26.3.1", "known_error": "Without spin–orbit coupling, masses in compounds of Tl, Pb, Bi, Po or At can be far off, and in our tests on two lead chalcogenides were about four times the measured ones or more."}, "notes": ["A carrier's mass is the harmonic mean over directions.", "The distance to the next band is the least at one k-point, among the states within 0.1 eV of the edge.", "Spin–orbit coupling on its heavy atoms can change the masses markedly.", "Coordinates of k are in the reciprocal axes of the conventional cell.", "The remaining notes are on the crystal's structure and ground state.", "Without spin–orbit coupling, the gap in r²SCAN of a halide of Tl or Pb is typically about 10% too narrow.", "With spin–orbit coupling a gap in r²SCAN is usually too narrow, so it needn't be nearer the real one than the gap without."], "values": {"electron_mass_mₑ": 1.6, "electron_masses_by_direction_mₑ": {"at 7° from [1−10]": 0.85, "at 14° from [110]": 1.9, "at 14° from the normal to the ab plane": 5.2}, "electron_density_of_states_mass_mₑ": 2.3, "effective_density_of_conduction_states_at_300_K_per_cm3": 8.6e+19, "conduction_bottom_at": "zone-boundary point k = (0, 0.5, −0.5)", "distance_to_the_next_conduction_band_eV": 0.58, "hole_mass_mₑ": 2.5, "hole_masses_by_direction_mₑ": {"at 22° from [110]": 1.5, "at 17° from [1−11]": 3.1, "at 22° from [011]": 5.2}, "hole_density_of_states_mass_mₑ": 4.7, "effective_density_of_valence_states_at_300_K_per_cm3": 2.5e+20, "valence_top_at": "near k = (−0.63, 0.29, 0.12)", "distance_to_the_next_valence_band_eV": 0.45}, "structure": {"cell": {"a": 3.997, "b": 4.444, "c": 6.823, "alpha": 96.01, "beta": 99.66, "gamma": 116.56}, "sites": [["Pb", "1a", 0, 0, 0], ["As", "1a", 0.6991, 0.2413, 0.5152], ["F", "1a", 0.2148, 0.9564, 0.3934], ["F", "1a", 0.3049, 0.6024, 0.9893], ["F", "1a", 0.5214, 0.1412, 0.7635], ["F", "1a", 0.6111, 0.5949, 0.5507], ["F", "1a", 0.7227, 0.2899, 0.234]], "relaxed_in": "r²SCAN", "starting_structure": "a calculated one from the Alexandria database"}, "ground_state": {"method": "r²SCAN", "program": "dft", "energy_above_hull_meV_per_atom": 43, "magnetic_order": "none"}, "run_times": {"this_property": ["r²SCAN single point with band energies, 3 runs (7 atoms, 90 k-points): from 9 s (bands at 1 k-point) to 16 s (bands at 271 k-points) on 4 vCPUs (Intel Xeon), summing to 40 s.", "r²SCAN single point with band energies, 3 runs (7 atoms, 90 k-points): from 11 s (bands at 290 k-points) to 15 s (bands at 320 k-points) on 16 vCPUs (Intel Xeon), summing to 38 s.", "BoltzTraP2, band interpolation and Boltzmann transport (7 atoms, 3 bands, 791 irreducible k-points): 30 s on 4 vCPUs (AMD EPYC).", "Together these used 15 vCPU-minutes."]}}